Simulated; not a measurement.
{"formula": "ZnScAlS4", "space_group": "Imma", "property": "electric field gradients and quadrupole couplings", "method": {"name": "r²SCAN", "program": "dft", "known_error": "In our tests on 74 crystals, 83 quadrupole couplings of various elements lay typically 10% from the measured ones, and within 25% four times in five, though small ones can be far off."}, "notes": ["The gradients are for atoms at rest. Vzz is the tensor's principal value of largest size. A coupling is the size of eQVzz/h, for the isotope's tabulated quadrupole moment Q (Stone, IAEA, INDC(NDS)-0833, 2021). A site's number counts its element's sites in the structure's order.", "The remaining notes are on the crystal's structure and ground state.", "The gap in r²SCAN is typically 20 to 30% too narrow, by our tests."], "structure": {"cell": {"a": 7.251, "b": 7.246, "c": 10.311}, "sites": [["Zn", "4e", 0, 0.25, 0.6263], ["Sc", "4c", 0.25, 0.25, 0.25], ["Al", "4a", 0, 0, 0], ["S", "8h", 0, 0.0051, 0.2365], ["S", "8i", 0.2276, 0.25, 0.0012]], "relaxed_in": "r²SCAN", "starting_structure": "a calculated one from the Alexandria database"}, "values": {"sites": {"Zn": {"Vzz_1e21_V_per_m2": 0.41, "asymmetry": 0.04, "isotope": "67Zn", "quadrupole_coupling_size_MHz": 1.2, "highest_NQR_line_MHz": 0.36}, "Sc": {"Vzz_1e21_V_per_m2": 0.94, "asymmetry": 0.65, "isotope": "45Sc", "quadrupole_coupling_size_MHz": 4.99, "highest_NQR_line_MHz": 1.02}, "Al": {"Vzz_1e21_V_per_m2": -0.37, "asymmetry": 0.27, "Vzz_axis": "at 58° to its shortest bond (to S)", "isotope": "27Al", "quadrupole_coupling_size_MHz": 1.29, "highest_NQR_line_MHz": 0.383}, "S1": {"Vzz_1e21_V_per_m2": 5.86, "asymmetry": 0.67, "isotope": "33S", "quadrupole_coupling_size_MHz": 9.83, "highest_NQR_line_MHz": 5.27}, "S2": {"Vzz_1e21_V_per_m2": -5.95, "asymmetry": 0.62, "isotope": "33S", "quadrupole_coupling_size_MHz": 9.99, "highest_NQR_line_MHz": 5.31}}}, "ground_state": {"method": "r²SCAN", "program": "dft", "energy_above_hull_meV_per_atom": 38, "magnetic_order": "none"}, "notes_on_the_results": {"notes": ["By Löwdin's projections, Al's p orbital along the axis of Vzz holds 0.56 electrons, and the two across it 0.56 each on average. These counts move charge from anions to cations, so they compare only between sites with like neighbours, and to about 0.03 electron. In our tests an imbalance of under 0.2 electron followed the gradient poorly."]}, "run_times": {"this_property": ["r²SCAN single point with electric field gradients (14 atoms, 5×5×5 k-mesh): 9 s on 4 vCPUs (AMD EPYC).", "r²SCAN single point (14 atoms, 5×5×5 k-mesh): 17 s on 4 vCPUs (AMD EPYC).", "Together these used 1.7 vCPU-minutes."]}}